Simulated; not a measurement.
{"formula": "MnS", "space_group": "P4/nmm", "property": "the elastic constants, and the bulk, shear and Young's moduli", "method": {"name": "small strains, starting from the crystal as relaxed in vdW-DF-cx", "program": "VASP 6.6.1", "run_in": "vdW-DF-cx", "as_run": ["VASP strained the relaxed crystal, in vdW-DF-cx."], "by_quantity": ["bulk modulus: vdW-DF-cx, Hill's mean"], "in_general": "The cell is strained slightly along each independent direction, its atoms are relaxed, and the elastic constants are read from the stresses, in the ground state's own method and magnetic order. The moduli are Hill's means for a dense polycrystal at 0 K. They say how a perfect crystal gives at first, and nothing of when it yields or breaks. Our DFT code, VASP or ABINIT gives the forces and stresses, and our own scripts fit the constants to them. Outside our DFT code they also relax the atoms, and they correct VASP's stress for its cutoff.", "caveats": ["The ground state's runs didn't search the filling of the open d or f shell, so a state of lower energy, perhaps with a gap, may have been missed."]}, "notes": ["VASP strained the relaxed crystal, in vdW-DF-cx."], "caution": "Some of these results are doubtful; see the notes after them.", "structure": {"origin_choice": 2, "cell": {"a": 3.334, "c": 5.687}, "sites": [["Mn", "2c", 0.25, 0.25, 0.1435], ["S", "2c", 0.25, 0.25, 0.7425]], "relaxed_in": "vdW-DF-cx", "starting_structure": "a measured one from the Crystallography Open Database"}, "values": {"bulk_modulus_in_GPa": 39, "shear_modulus_in_GPa": 29, "Young's_modulus_in_GPa": 70}, "notes_on_the_results": {"notes": ["Elastic constants in GPa (atoms relaxed under strains of about 2%, x along a and y in the plane of a and b): C₁₁ = 121, C₁₂ = 21.8, C₁₃ = 16.8, C₃₃ = 43.2, C₄₄ = 16.6, C₆₆ = 60.2.", "A polycrystal, by Hill's mean: bulk modulus 39.3 GPa, shear modulus 29.2 GPa, Young's modulus 70.2 GPa, Poisson's ratio 0.20. The crystal is so anisotropic that the mean is only a rough guide, since Reuss's and Voigt's bounds put the shear modulus between 24.4 and 33.9 GPa."]}, "run_times": {"this_calculation": ["The learned potential PET-OMat, finite-difference Hessian to precondition DFT's relaxation, 5 runs (8 atoms): 10 to 11 s each on 4 vCPUs (Intel Xeon), summing to 52 s.", "VASP, vdW-DF-cx relaxation in a fixed cell for the elastic constants, 5 runs (8 atoms, 2,400 k-points, spin-polarised): from 13 min (2 steps) to 3.1 h (6 steps) on 16 vCPUs (AMD EPYC), summing to 7.0 h.", "Together these used 113 vCPU-hours."]}}